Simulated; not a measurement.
{"formula": "InS", "space_group": "P6_3/mmc", "property": "lattice thermal conductivity", "of": {"temperature_K": 600}, "method": {"name": "the phonons' Boltzmann equation with three-phonon, four-phonon and isotope scattering, and wave-like tunnelling between branches, on forces from r²SCAN+rVV10", "program": "The DFT code, phono3py 4.13 and FourPhonon 1.3, with our own scripts for the force constants", "known_error": "In our test of r²SCAN+rVV10 near 300 K on 14 crystals of layers or chains, and none of molecules, it was typically a factor of 1.4 from the measured value, and mostly too high."}, "notes": ["The conductivity is a mean over directions, for the perfect lattice as it is at 0 K, whether or not that survives to this temperature.", "The force constants were fitted to the forces in 78 randomly displaced supercells, with Born charges found by perturbation theory with r²SCAN.", "Across weak bonds the value is the least sure: in three layered crystals, other random supercells moved it by 11 to 24%, and the ratio of the best direction to the worst by up to 37%.", "The strongest bonds set the cubic forces' share, which says little of a loosely held atom.", "The carriers' medians are weighted by the heat that each mode carries, and that of the free path needn't be the product of the other two. These medians follow whichever modes still carry the heat, so more scattering can raise them.", "The carriers' speed along a direction is only its part that way, and the figures that name no direction are of the mean.", "Branches are counted from the lowest at each wavevector.", "The phonons' mesh has 1,445 wavevectors, and a listed mode's share of the heat is that of all its equivalent wavevectors together. The modes nearest Γ also stand for the longer waves that the mesh misses, so their shares, and those of the lowest frequencies, depend on the mesh. The four-phonon rates are sampled at random, so the lifetime and share of a mode that is scattered mostly that way can be far off.", "Tunnelling between branches is in the conductivity, and is left out of the shares of the heat and of the medians.", "The grains' walls are taken to scatter every phonon. The values by axis within one grain include tunnelling.", "Wavevectors q are in the reciprocal axes of the conventional cell.", "The remaining notes are on the crystal's structure and ground state.", "The gap in r²SCAN+rVV10 is typically 20 to 30% too narrow, by our tests."], "values": {"conductivity_W_per_m_K": 4.3, "conductivity_by_axis_W_per_m_K": {"a": 6.0, "b": 6.0, "c": 0.96}, "isotopically_pure_conductivity_W_per_m_K": 4.3, "conductivity_in_100_nm_grains_W_per_m_K": 2.9, "conductivity_by_axis_within_one_100_nm_grain_W_per_m_K": {"a": 4.1, "b": 4.1, "c": 0.6}, "frequency_below_which_heat_is_carried_in_100_nm_grains_cm-1": {"50%": 57, "90%": 96}, "percent_of_heat_by_the_lowest_three_branches_in_100_nm_grains": 32, "lattice_thermal_diffusivity_mm2_per_s": 2.8, "isochoric_heat_capacity_MJ_per_m3_K": 1.54, "heat_carriers": {"median_free_path_nm": 28, "median_speed_km_per_s": 1.9, "median_lifetime_ps": 15, "percent_of_heat_capacity_that_carries_half_the_heat": 2.4}, "heat_carriers_along_the_best_direction": {"median_speed_km_per_s": 1.5, "median_lifetime_ps": 14, "percent_of_heat_capacity_that_carries_half_the_heat": 1.8}, "heat_carriers_along_the_worst_direction": {"median_speed_km_per_s": 0.97, "median_lifetime_ps": 31, "percent_of_heat_capacity_that_carries_half_the_heat": 0.29}, "frequency_below_which_heat_is_carried_cm-1": {"50%": 47, "90%": 90}, "percent_of_heat_by_frequency_cm-1": {"0 to 20": 12, "20 to 40": 28, "40 to 60": 25, "60 to 80": 19, "80 to 100": 11, "100 to 120": 3, "over 120": 3}, "percent_of_heat_by_branch": {"1": 12, "2": 12, "3": 16, "4": 13, "5": 12, "6": 8, "7 to 24": 27}, "modes_that_carry_the_most_heat": [{"branch": 3, "at": "q = (1/17, 0, 0)", "equivalent_wavevectors": 6, "frequency_cm-1": 24, "speed_km_per_s": 4.0, "lifetime_ps": 75, "percent_of_heat": 4.8}, {"branch": 4, "at": "q = (1/17, 0, 1/5)", "equivalent_wavevectors": 12, "frequency_cm-1": 26, "speed_km_per_s": 3.8, "lifetime_ps": 49, "percent_of_heat": 4.6}, {"branch": 2, "at": "q = (1/17, 0, 0)", "equivalent_wavevectors": 6, "frequency_cm-1": 13, "speed_km_per_s": 2.2, "lifetime_ps": 160, "percent_of_heat": 3.0}, {"branch": 2, "at": "q = (1/17, 0, 1/5)", "equivalent_wavevectors": 12, "frequency_cm-1": 15, "speed_km_per_s": 2.1, "lifetime_ps": 67, "percent_of_heat": 2.0}, {"branch": 1, "at": "q = (1/17, 0, 1/5)", "equivalent_wavevectors": 12, "frequency_cm-1": 14, "speed_km_per_s": 1.9, "lifetime_ps": 72, "percent_of_heat": 1.7}, {"branch": 5, "at": "q = (2/17, 0, 1/5)", "equivalent_wavevectors": 12, "frequency_cm-1": 47, "speed_km_per_s": 3.4, "lifetime_ps": 26, "percent_of_heat": 1.5}, {"branch": 1, "at": "q = (1/17, 0, 0)", "equivalent_wavevectors": 6, "frequency_cm-1": 10, "speed_km_per_s": 1.8, "lifetime_ps": 87, "percent_of_heat": 1.3}, {"branch": 5, "at": "q = (1/17, 0, 2/5)", "equivalent_wavevectors": 12, "frequency_cm-1": 30, "speed_km_per_s": 3.2, "lifetime_ps": 23, "percent_of_heat": 1.3}], "heat_capacity_weighted_anharmonic_linewidth_percent_of_frequency": 1.9, "cubic_forces_at_classical_thermal_displacements_percent_of_harmonic": 26, "four_phonon_percent_of_heat_carrying_phonons_scattering": 24, "tunnelling_percent_of_conductivity": 2}, "structure": {"cell": {"a": 3.869, "c": 16.212}, "sites": [["In", "4e", 0, 0, 0.164], ["S", "4f", "1/3", "2/3", 0.0917]], "relaxed_in": "r²SCAN+rVV10", "starting_structure": "a calculated one from the Alexandria database"}, "ground_state": {"method": "r²SCAN+rVV10", "program": "dft", "energy_above_hull_meV_per_atom": 15, "magnetic_order": "none"}, "notes_on_the_results": {"notes": ["The conductivity would be 48% higher without four-phonon scattering, and 9% lower in the relaxation-time approximation.", "Our own correction for the longest sound waves, which phono3py's mesh samples poorly, gives 8% of the conductivity.", "By the fitted force constants, the lowest optical mode at Γ is 22 cm⁻¹, moving the atoms mostly perpendicular to c, with 80% of its kinetic energy on In and 20% on S; and the lowest mode of the waves that double the cell, at A, is 15 cm⁻¹, moving the atoms mostly perpendicular to c, with 79% of its kinetic energy on In and 21% on S. Under 40 cm⁻¹ the fit can be off by tens of cm⁻¹, and can hide a weak instability. A mode can be low because its atoms are heavy, so these shares needn't show which atom is held most loosely.", "A separate calculation of its harmonic spectrum, by frozen waves, found no imaginary mode at its own wavevectors.", "The remaining notes are on the crystal's structure and ground state.", "The crystal lies 15 meV per atom above another structure of this formula, a measured one (COD 1540925) in space group Pnnm."]}, "run_times": {"this_property": ["Drawing of randomly displaced supercells: 1 s on 4 vCPUs (Intel Xeon).", "r²SCAN+rVV10 single point, 66 runs: from 5 s (40 atoms, 5 k-points) to 22 s (40 atoms, 24 k-points) on 16 vCPUs (AMD EPYC), summing to 9.8 min.", "r²SCAN+rVV10 single point, 16 runs (24 atoms): from 12 s (9 k-points) to 18 s (10 k-points) on 4 vCPUs (AMD EPYC), summing to 3.9 min.", "r²SCAN DFPT permittivity and Born charges with their ground state (8 atoms, 128 k-points, 784-point k-mesh for the density and further k-points of its own for the field's response): 37 s on 16 vCPUs (AMD EPYC).", "phono3py and FourPhonon, phonon Boltzmann transport with three-phonon scattering and randomly sampled four-phonon processes, after a fit of force constants to given forces (8 atoms, 1,445 three-phonon q-points): 4.4 min on 16 vCPUs (AMD EPYC).", "Together these used 4.2 vCPU-hours."]}}